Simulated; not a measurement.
{"property": "capture of carriers at a defect's level", "host": "hexagonal La₂O₃", "formula": "La2O3", "space_group": "P-3m1", "defect": "Zr on a site of La", "symbol": "Zr_La", "level": "(0/-1)", "series": ["Capture at the levels of Zr_La in hexagonal La₂O₃", "Capture at the (0/-1) level of Zr_La in hexagonal La₂O₃, alone and with a neighbouring defect", "Capture at the (0/-1) level of defects on a site of La in hexagonal La₂O₃", "Capture at the (0/-1) level of Zr on a cation's site, in several hosts"], "method": "Every value is calculated by DFT, and not measured, in our plane-wave PAW DFT code. Each is under its method's name: the screened hybrid HSE06; DD-r²SCAN, which is r²SCAN with a share of 1/ε∞ = 0.225 of unscreened exact exchange; the middle-range hybrid HISS; or plain r²SCAN, whose gap is too narrow. The cell has 120 sites, on r²SCAN's lattice, with one mean-value k-point and smooth cutoffs centred on 510 eV (HSE06 and HISS) and 540 eV (DD-r²SCAN and r²SCAN). Each charge's start came from a search of many sites, shapes and spins in r²SCAN and HSE06, on an earlier build. HSE06 relaxed those starts. To find two states that a downhill path joins, one charge's structure is then given the other charge and relaxed. Each method relaxed both states at those spins, and followed each along the line through the minima, with closed shells kept unpolarised. Lower electronic states were searched for at both minima's structures, and not at the other points. The points take a looser SCF tolerance than the default, which moved a test's energy by under 0.2 meV. Where the carrier leaves its orbital on the defect, the difference of the two curves is extended as a straight line. Levels have Kumagai and Oba's correction (Phys. Rev. B 89, 195205), and count from that method's own band edges. The ions beyond the cell are added, as a second vibration that a point charge displaces, to the relaxation energies, Huang–Rhys factors, light, barriers and cross-sections. Cross-sections follow Alkauskas, Yan and Van de Walle (Phys. Rev. B 90, 075202), on each method's anharmonic curves. All take HSE06's electron–phonon coupling with the bands within 26 meV of the edge, uncorrected for the cell's charge, and a point charge's Sommerfeld factor at HSE06's harmonic mean mass. That analysis is by our own code. There is no spin–orbit coupling, dispersion term, vibrational entropy or narrowing of the gap by vibrations.", "lab_check": {"result": "This kind missed most of the marks that were set before it was compared with measurements. Only its levels passed. The figures are HSE06's, mostly for Si, Ge and GaN, and no gate oxide or silicon nitride was checked.", "levels": "Passed in HSE06 and DD-r²SCAN, and missed in the other two. 55 of 57 were found, and missed by 0.13 eV on average (10% of the gap), and by up to 0.67. DD-r²SCAN's missed by 0.13, HISS's by 0.18 and r²SCAN's by 0.28. Differences within a host missed by 0.14 eV, which is 90% of their mean size, though those over 0.2 eV had the right sign in 93% of pairs. The only three in oxides (Ga₂O₃ and ZnO) were all about 0.4 eV too shallow (34 to 71% of their depth). HSE06's gaps of GaN and AlN are 8% too narrow, and the other hybrids' 5 to 16% too wide. Oxides' gaps may be further off.", "relaxation_energies": "Missed. 20 were too large by 0.17 eV on average (53% of the measured mean), as an offset and not a factor, and the other hybrids' were larger still. In GaN about 0.07 eV of that comes from how the measured ones are defined. Changes within a host were good to 28%, and those over 0.1 eV had the right sign in 96% of pairs. Ten phonon energies were 37% too low, largely as they leave out the ions beyond the cell.", "light": "Missed. All 16 energies were too low, by 0.45 eV on average (17%; DD-r²SCAN's missed by 12% and HISS's by 11%) and by up to 1.3 in ZnO, though changes over 0.2 eV within a host all had the right sign. Ten widths in GaN were within 11% on average, but their order was unreliable.", "cross_sections": "Missed badly. 30 of 44 got a value. The 16 that release under three times their relaxation energy were off by a median factor of 10, and by up to 10⁵. The other 14 were off by a median factor of about 6,000, and by up to 10¹⁰ or more, nearly all too low, as were all 7 at attractive centres.", "barriers": "Missed. The cross-sections' own had a value for only 11, which missed by 0.02 eV on average, or as much as their size. Of the 16 classical barriers on the curves, 8 were under 0.1 eV, and the rest were 0.12 to 2.3 eV. So a high barrier or a small cross-section here doesn't show that the real capture is slow."}, "known_error": "A random sample, of 69 levels of 25 defects, was repeated in HSE06 in a cell about twice as large, at one k-point. In gaps over 2 eV the levels moved by 0.3% of the gap on average, the relaxation energies by 1.5% of their mean and the barriers by 5% of theirs. In narrower gaps those were 1.3%, 7% and 27%, the last mostly in a few cases. Cross-sections typically moved under twofold, but at worst by over 10⁵ (in Ge). By the later, fuller set of those repeats, about one in nine distances between the minima, and one in seven Huang–Rhys factors, moved by 10% or more. Searching 26 crossings in all coordinates changed their barriers by about 20% of their mean, and lowered 5 by over 0.1 eV. In a small cell, VASP's HSE06 repeated 172 sums of the two relaxation energies to 0.3% of their mean in the wider gaps, and to 0.5% in the narrower. In one more it ended in another electronic state, and was 55% higher. A barrier that rests on an extended curve is rough. Searching 61 defects again, with three times the random moves, found a lower state at 7 of their 183 stable charges (4%).", "definitions": "Q is the mass-weighted distance along the straight line from the higher charge's minimum (x = 0) to the lower's (x = 1). A charge's relaxation energy is its energy at the other's structure above its own minimum. Its phonon energy is from the cell's curvature along Q about that minimum, and its Huang–Rhys factor counts the phonons in its relaxation. A barrier on the curves is the least classical energy at which the two states meet, with the carrier at its band's edge. Tunnelling or a crossing off the line can make a real activation energy far lower, and a repulsive centre's field adds to it. Marcus's is (released − λ)²/4λ, for the mean relaxation energy λ, where the two are within twofold. A capture is inverted if it releases more than the final charge's relaxation energy. Light's energies are vertical ones, between the level and that band's edge. They're given where they lie in the gap and both charges keep the carrier on the defect, and don't show that it glows. A width is at half height, for a Gaussian. It takes one vibration along the line for all those in the cell, and so is narrower than they would give wherever soft and stiff ones both take part. A cross-section is for direct capture by many phonons alone, into one final structure, and is the coefficient over √(3kT/m), with the density-of-states mass. It leaves out capture through excited or hydrogen-like states, other vibrations, Auger capture and light, so a real one can be far larger. The carrier is taken to be in its band, though many oxides trap holes by themselves. A host's atom between the sites, with an empty site beside it, has sometimes just swung aside by about 1 Å, with its bonds whole. A small v is a vacancy.", "notes_with_values_in_HSE06_unless_they_name_another_method": ["In this host HSE06 traps a hole with no defect, about 0.29 eV from its band's edge. So a defect binds one only by as much as its level is deeper than that."], "band_gap_eV": {"HSE06": 5.24, "DD-r²SCAN": 6.03, "HISS": 5.89, "r²SCAN": 4.23}, "level_above_valence_band_eV": {"HSE06": 4.76, "DD-r²SCAN": 5.34, "HISS": 5.45, "r²SCAN": 4.03}, "distance_between_the_minima_u½Å": {"HSE06": 2.59, "DD-r²SCAN": 2.58, "HISS": 2.62, "r²SCAN": 2.19}, "longest_move_of_an_atom_Å": {"HSE06": 0.1, "DD-r²SCAN": 0.1, "HISS": 0.1, "r²SCAN": 0.09}, "part_of_each_relaxation_energy_from_ions_beyond_the_cell_eV": 0.31, "states": [{"charge": 0, "net_spin_μB": 1, "structure_in_HSE06": "One Zr lies 0.48 Å from a 7-fold site of La, with 5 O at 2.06 to 2.17 Å.", "relaxation_energy_eV": {"HSE06": 0.85, "DD-r²SCAN": 0.87, "HISS": 0.9, "r²SCAN": 0.71}, "phonon_energy_meV": {"HSE06": 25, "DD-r²SCAN": 26, "HISS": 26, "r²SCAN": 25}, "Huang_Rhys_factor": {"HSE06": 26.0, "DD-r²SCAN": 27.0, "HISS": 28.0, "r²SCAN": 21.0}}, {"charge": -1, "net_spin_μB": 0, "structure_in_HSE06": "One Zr lies 0.54 Å from a 7-fold site of La, with 5 O at 2.06 to 2.28 Å.", "relaxation_is_a_rough_one_from_an_extended_curve_in": "r²SCAN", "relaxation_energy_eV": {"HSE06": 0.71, "DD-r²SCAN": 0.75, "HISS": 0.77, "r²SCAN": 0.56}, "phonon_energy_meV": {"HSE06": 25, "DD-r²SCAN": 26, "HISS": 26, "r²SCAN": 24}, "Huang_Rhys_factor": {"HSE06": 21.0, "DD-r²SCAN": 22.0, "HISS": 22.0, "r²SCAN": 16.0}}], "electron_capture": {"reaction": "Zr_La(0) + e⁻ → Zr_La(-1)", "centre": "neutral", "energy_released_eV": {"HSE06": 0.48, "DD-r²SCAN": 0.69, "HISS": 0.44, "r²SCAN": 0.19}, "barrier_on_the_curves_eV": {"HSE06": 0.02, "DD-r²SCAN": 0.0, "HISS": 0.04, "r²SCAN": 0.07}, "Marcus's_barrier_eV": {"HSE06": 0.03, "DD-r²SCAN": 0.0, "HISS": 0.05, "r²SCAN": 0.08}, "absorbed_light_that_frees_the_carrier_eV": {"HSE06": 1.32, "DD-r²SCAN": 1.56, "HISS": 1.34, "r²SCAN": 0.9}, "direct_multiphonon_cross_section_at_300_K_cm²": {"HSE06": 1.6e-14, "DD-r²SCAN": 3.8e-14, "HISS": 7.4e-15, "r²SCAN": 2.2e-15}, "its_range_among_the_hybrids_in_decades": 0.7, "in_HSE06": {"coupling_eV_per_u½Å": 0.043, "coupling_taken_at": "Zr_La(-1)", "Sommerfeld_factor_at_300_K": 1.0, "coefficient_at_300_K_cm³_per_s": 1.8e-07, "cross_section_cm²": {"150 K": 2.2e-14, "450 K": 1.3e-14}, "its_activation_energy_near_300_K_eV": -0.01}}, "hole_capture": {"reaction": "Zr_La(-1) + h⁺ → Zr_La(0)", "centre": "attractive", "energy_released_eV": {"HSE06": 4.76, "DD-r²SCAN": 5.34, "HISS": 5.45, "r²SCAN": 4.03}, "barrier_on_the_curves_eV": {"HSE06": "over 2.5", "DD-r²SCAN": "over 2.5", "HISS": "over 2.5", "r²SCAN": "over 2.5"}, "Marcus's_barrier_eV": {"HSE06": "over 2.5", "DD-r²SCAN": "over 2.5", "HISS": "over 2.5", "r²SCAN": "over 2.5"}, "emitted_light_eV": {"HSE06": 3.92, "DD-r²SCAN": 4.47, "HISS": 4.56, "r²SCAN": 3.33}, "its_width_at_0_K_eV": {"HSE06": 0.44, "DD-r²SCAN": 0.44, "HISS": 0.45, "r²SCAN": 0.42}, "doubts_on_the_cross_section": "In HSE06 the capture releases over three times its relaxation energy, where one vibration gives far too little, and other routes usually take over. The coupling along the line is very weak, as it is where symmetry forbids it, so other vibrations, or a band just past the edge, may carry the capture. An attractive centre often captures much faster through its hydrogen-like states.", "direct_multiphonon_cross_section_at_300_K_cm²": {"HSE06": "under 1e-24", "DD-r²SCAN": "under 1e-24", "HISS": "under 1e-24", "r²SCAN": "under 1e-24"}, "in_HSE06": {"coupling_eV_per_u½Å": 0.0028, "coupling_taken_at": "Zr_La(0)", "Sommerfeld_factor_at_300_K": 8.5}}, "agreement_between_methods": {"the_level_lies": {"in the gap's upper half": "HSE06, DD-r²SCAN, HISS and r²SCAN"}, "the_lower_barrier_on_the_curves_is": {"the electron's": "HSE06, DD-r²SCAN, HISS and r²SCAN"}, "the_electron's_capture_is": {"not inverted": "HSE06, DD-r²SCAN, HISS and r²SCAN"}, "the_hole's_capture_is": {"inverted": "HSE06, DD-r²SCAN, HISS and r²SCAN"}, "range_of_λ_among_the_hybrids_as_percent_of_its_mean": 6}, "atoms_in_HSE06": {"orbital_that_takes_the_carrier": "By Löwdin's projections at x = 0.5 and one k-point, which can make like atoms differ, it has 28% on Zr1 (mostly d), 12% on La3 (mostly d), 11% on La4 (mostly d), 8% on La1 (mostly d), 8% on La5 (mostly d) and 7% on La2 (mostly d), and 6% on the half of the atoms that is furthest from the defect.", "bonds_and_near_distances_that_change_most_Å_from_0_to_-1": ["La5–O12 2.821 → 2.960", "La1–O10 2.689 → 2.802", "O5–Zr1 2.175 → 2.280", "La2–O11 2.682 → 2.780", "La1–O8 2.654 → 2.750", "La2–O9 2.675 → 2.766"], "columns": "atom | place at x = 0, in Å from the defect's middle | move to x = 1, in Å | moments at x = 0 and 1, in μB | Bader charges likewise", "nearest_atoms": ["Zr1 | 0.00 0.00 0.00 | 0.05 -0.03 -0.03 | 0.34 0.00 | 2.31 2.01", "O1 | 1.51 1.36 -0.34 | -0.01 0.05 0.03 | 0.03 0.00 | -1.41 -1.41", "O2 | -0.42 -1.99 -0.35 | -0.04 -0.02 0.02 | 0.03 0.00 | -1.41 -1.41", "O3 | 1.24 -0.72 1.56 | 0.02 -0.02 -0.01 | 0.01 0.00 | -1.46 -1.46", "O4 | -0.24 0.15 -2.14 | -0.07 0.05 -0.04 | 0.04 0.00 | -1.41 -1.42", "O5 | -1.88 1.07 -0.18 | -0.04 0.02 -0.02 | 0.01 0.00 | -1.42 -1.43", "O6 | -0.23 2.67 1.99 | -0.02 0.03 0.02 | 0.00 0.00 | -1.46 -1.46", "O7 | -2.42 -1.16 2.00 | -0.03 0.00 0.01 | 0.00 0.00 | -1.46 -1.46", "La1 | -0.28 -2.13 -2.80 | 0.06 0.04 0.04 | 0.06 0.00 | 2.12 2.06", "La2 | 1.72 1.32 -2.80 | -0.01 -0.06 0.04 | 0.05 0.00 | 2.12 2.06", "La3 | 1.62 -3.17 0.29 | 0.00 0.04 -0.03 | 0.10 0.00 | 2.08 2.02", "La4 | 3.56 0.20 0.31 | -0.04 -0.02 -0.02 | 0.10 0.00 | 2.08 2.02", "O8 | -2.22 -0.98 -4.20 | -0.04 0.01 -0.03 | 0.00 0.00 | -1.47 -1.47", "O9 | -0.24 2.41 -4.26 | -0.01 0.04 -0.04 | 0.00 0.00 | -1.47 -1.47", "La5 | 3.64 -2.07 -2.69 | -0.05 0.04 0.05 | 0.05 0.00 | 2.12 2.06", "O10 | -0.24 -4.38 -4.27 | 0.01 -0.05 -0.04 | 0.00 0.00 | -1.47 -1.47", "O11 | 3.67 2.44 -4.26 | 0.03 0.02 -0.03 | 0.00 0.00 | -1.47 -1.47", "O12 | 3.64 -4.39 -4.30 | 0.01 -0.07 -0.04 | 0.00 0.00 | -1.47 -1.47"]}, "curves_in_HSE06": {"columns": "x | Q in u½Å | the cell's energy in eV above its own minimum, of Zr_La(0) | of Zr_La(-1). Brackets mark a point that the curve leaves out, as one charge's electrons are changing their state there or before it, and a dash one that wasn't obtained.", "points": ["-2.59 | -6.72 | (2.128) | –", "-1.12 | -2.90 | (0.507) | (1.055)", "-0.52 | -1.33 | 0.130 | (0.750)", "0.00 | 0.00 | 0.000 | 0.403", "0.25 | 0.65 | 0.033 | 0.243", "0.50 | 1.29 | 0.133 | 0.114", "0.75 | 1.94 | 0.301 | 0.030", "1.00 | 2.59 | 0.539 | 0.000", "1.55 | 4.01 | 1.311 | 0.155", "2.07 | 5.37 | 2.369 | 0.611", "2.61 | 6.76 | 3.770 | 1.406", "3.17 | 8.20 | 5.575 | 2.604"]}, "repeats": {"HSE06_in_70_sites_at_one_k_point": {"note": "A relaxation energy is a rough one, from an extended curve.", "level_above_valence_band_eV": 4.77, "distance_u½Å": 2.49, "relaxation_energies_eV": [0.86, 0.8], "barriers_eV": {"electron": 0.04, "hole": "over 2.5"}}}, "host_crystal": {"primitive_cell_Å": ["3.9352 0.0000 0.0000", "-1.9676 3.4080 0.0000", "0.0000 0.0000 6.1270"], "supercell_matrix": [[2, 4, 0], [2, -2, 0], [-1, -2, -2]], "nearest_image_Å": 13.6, "means_over_directions_in_r²SCAN": {"optical_permittivity": 4.45, "static_permittivity": 26.2, "mean_longitudinal_optical_phonon_meV": 64}, "masses_of_one_band_and_valley_in_HSE06": {"electron": {"density_of_states": 1.0, "harmonic_mean": 1.0}, "hole": {"density_of_states": 2.3, "harmonic_mean": 1.9}}}, "run_times": ["HSE06 relaxation and search for lower electronic states in our DFT code, 3 runs (120 atoms): 29 to 33 s each on one H200.", "HSE06 in our DFT code: both charges' relaxations, the points of both curves, and the searches for lower electronic states, 2 runs (70 to 120 atoms): 116 to 199 s each on one H200.", "HSE06 relaxation of the perfect supercell, and band edges in the primitive cell, in our DFT code, 2 runs (70 to 120 atoms): 16 to 19 s each on one H200.", "HSE06 electron–phonon couplings with the band edges in our DFT code (120 atoms): 174 s on one H200.", "DD-r²SCAN in our DFT code: both charges' relaxations, the points of both curves, and the searches for lower electronic states (120 atoms): 291 s on one H200.", "DD-r²SCAN relaxation of the perfect supercell, and band edges in the primitive cell, in our DFT code (120 atoms): 19 s on one H200.", "HISS in our DFT code: both charges' relaxations, the points of both curves, and the searches for lower electronic states (120 atoms): 330 s on one H200.", "HISS relaxation of the perfect supercell, and band edges in the primitive cell, in our DFT code (120 atoms): 31 s on one H200.", "r²SCAN in our DFT code: both charges' relaxations, the points of both curves, and the searches for lower electronic states (120 atoms): 826 s on 32 vCPUs (AMD EPYC).", "r²SCAN relaxation of the perfect supercell, and band edges in the primitive cell, in our DFT code (120 atoms): 18 s on 32 vCPUs (AMD EPYC)."]}